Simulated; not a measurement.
{"formula": "K5CrO4F2", "space_group": "Amm2", "property": "refractive index and optical absorption", "method": {"name": "r²SCAN+U by independent particles, moved to HSE06's gap, without excitons, local fields, phonons or spin–orbit coupling", "program": "dft", "known_error": "We have no test on magnets, and in our tests on 54 other crystals with direct gaps over 1.2 eV, it missed the refractive index measured below the gap by 3% on average."}, "notes": ["The onsets share the error of HSE06's gap. In our tests on 44 magnetic insulators of 3d metals, HSE06 missed the measured gap, mostly an edge of absorption, by 0.7 eV on average, and was usually too wide.", "Coordinates of k are in the reciprocal axes of the conventional cell.", "The remaining notes are on the crystal's structure and ground state.", "r²SCAN+U can choose the wrong magnetic order, or give one to a crystal that really has none."], "caution": "Some of these results are doubtful; see the notes after them.", "structure": {"cell": {"a": 7.616, "b": 9.491, "c": 6.198}, "sites": [["K", "2a", 0, 0, 0], ["K", "8f", 0.2628, 0.1876, 0.481], ["Cr", "2b", 0.5, 0, 0.9799], ["O", "4c", 0.3197, 0, 0.144], ["O", "4e", 0.5, 0.1427, 0.8126], ["F", "4d", 0, 0.2173, 0.7417]], "relaxed_in": "r²SCAN+U (U = 1 eV on Cr)", "starting_structure": "a calculated one from the Alexandria database"}, "values": {"refractive_index_at_long_wavelengths": 1.59, "electronic_permittivity": 2.52, "refractive_index_at_589_nm": 1.61, "refractive_index_at_589_nm_by_polarisation": {"along a": 1.62, "along b": 1.61, "along c": 1.6}, "birefringence_at_long_wavelengths": 0.011, "birefringence_at_589_nm": 0.017, "abbe_number": null, "onset_of_direct_absorption_at_1_per_μm_eV": 3.95, "onset_above_band_gap_eV": 1.51, "onset_of_direct_absorption_at_10_per_μm_eV": 4.97, "direct_absorption_at_589_nm_per_μm": 0, "efficiency_of_an_ideal_solar_cell_0.5_μm_thick_by_direct_absorption_percent": 0.1}, "ground_state": {"method": "r²SCAN+U", "program": "dft", "energy_above_hull_meV_per_atom": 39, "magnetic_order": "ferromagnetic", "kind_of_order_is_decided_in_this_method": false}, "notes_on_the_results": {"notes": ["Every transition is moved up by 1.80 eV, which makes the least direct gap 2.60 eV, as in HSE06. The band gap in HSE06 is 2.45 eV, and without phonons nothing is absorbed between the two.", "The transition across r²SCAN+U's least direct gap, at the zone-boundary point k = (0, 1, 0), is forbidden or nearly so: its Kane energy 2|p|²/m is under 0.01 eV. No transition at that point up to 3.0 eV higher has a mean Kane energy of 1 eV.", "Direct absorption that is under 1 per μm, but can still matter in a thick piece, begins at the least direct gap of 2.60 eV.", "Some polarisation reaches 1 per μm at 3.92 eV, but from 4.55 to 4.88 eV none does, and only at 5.99 eV do they all. By axis, it is first reached at 4.06 eV along a, 3.92 eV along b and 5.99 eV along c. In between, the strongest absorption falls back to 0.01 per μm, at 4.79 eV.", "Up to 10 eV, the mean ε₂, smoothed by 0.1 eV, has 7 peaks, of which the lowest in energy and the most prominent are 0.32 at 4.3 eV, 1.4 at 5.1 eV, 2.3 at 7.1 eV and 2.9 at 8.5 eV.", "The mean index rises by 0.0184 from 656 to 486 nm, for an Abbe number of 33.2, which doesn't count, since the crystal absorbs at or near those wavelengths.", "Sunlight (AM1.5G) offers 6.9 mA/cm² above the band gap of 2.45 eV, of which a film 500 nm thick on a mirror, with no reflection at its front, absorbs 0.0 by direct transitions. With only the radiative loss of a perfect absorber with that gap, a film's efficiency would be 0.1%. That is as uncertain as the absorption near the edge.", "The shift exceeds the gap that it corrects, so the strength of the absorption near the edge is uncertain. Where that absorption is strong, the index is uncertain too, even at long wavelengths. In a magnet one shift for all transitions is crude, and those within an ion's own shell, which colour many such crystals, are missing.", "A weaker band lies below the main absorption, and the onset at 1 per μm may be either's.", "The remaining notes are on the crystal's structure and ground state.", "The magnetic order is undecided, since the lowest states are too close to rank with confidence.", "The gap depends on the order: in r²SCAN+U and on the same k-points, another state, with opposed spins and no net moment, has a gap that is 0.10 eV wider.", "In our tests on oxides of tetravalent or pentavalent Cr, so narrow a gap in r²SCAN with a U was typically a quarter of HSE06's. So it may be several times too narrow, though the only one that we could set against measurement was too wide."]}, "run_times": {"this_property": ["HSE06 single point with band energies (12 atoms, 45 k-points, bands at 6 k-points, spin-polarised): 65 s on 16 vCPUs (Intel Xeon).", "r²SCAN+U single point with independent-particle optics (12 atoms, 180 k-points, 99 bands, k·p interpolation between the k-points, spin-polarised): 3.3 min on 4 vCPUs (Intel Xeon).", "r²SCAN+U single point with independent-particle optics (12 atoms, 180 k-points, 1 k-point for the optics, 22 empty bands, spin-polarised): 41 s on 16 vCPUs (Intel Xeon).", "Together these used 41 vCPU-minutes."]}}